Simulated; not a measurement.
{"formula": "Zr3Pt2AuAl3", "space_group": "P-62m", "property": "plasma frequency and Fermi velocity", "method": {"name": "r²SCAN", "program": "The DFT code and BoltzTraP2 26.3.1", "known_error": "In our tests on 28 metals, its plasma frequencies missed the measured ones by 13% in the median and were mostly too high, most of all in the magnets Fe and FeSn, at 1.7 and 2.6 times the measured."}, "notes": ["BoltzTraP2 interpolated the bands from 126 irreducible k-points. The sums over the Fermi surface are at 300 K, without spin–orbit coupling. The plasma frequency is Drude's, unscreened. All electrons are taken to have one mean free path λ, which isn't calculated. Correlations that make electrons heavier are left out."], "structure": {"cell": {"a": 6.841, "c": 4.006}, "sites": [["Zr", "3f", 0.4202, 0, 0], ["Pt", "2d", "1/3", "2/3", 0.5], ["Au", "1a", 0, 0, 0], ["Al", "3g", 0.7463, 0, 0.5]], "relaxed_in": "r²SCAN", "starting_structure": "a calculated one from the Open Quantum Materials Database"}, "values": {"plasma_frequency_eV": 2.71, "rms_fermi_velocity_1e5_m_per_s": 3.36, "resistivity_times_mean_free_path_1e-16_ohm_m2": 25.0, "lowest_plasma_frequency_eV": 1.95, "highest_plasma_frequency_eV": 3.79, "resistivity_times_mean_free_path_along_best_axis_1e-16_ohm_m2": 12.9, "resistivity_times_mean_free_path_along_worst_axis_1e-16_ohm_m2": 47.2}, "ground_state": {"method": "r²SCAN", "program": "dft", "energy_above_hull_meV_per_atom": 47, "magnetic_order": "none"}, "notes_on_the_results": {"notes": ["The plasma frequency is 1.95 eV in the ab plane and 3.79 along c, with a root mean square of 2.71. On their own k-mesh, these sums have 0.45 states per eV and atom at the Fermi level.", "The resistivity times λ is 47.2 × 10⁻¹⁶ Ω m² in the ab plane and 12.9 along c, with a harmonic mean of 25.0."]}, "run_times": {"this_property": ["r²SCAN single point with band energies, 2 runs (9 atoms, 360 k-points): 19 s (bands at 56 k-points) and 35 s (bands at 126 k-points) on 4 vCPUs (AMD EPYC).", "r²SCAN single point with band energies (9 atoms, 360 k-points, bands at 320 k-points): 16 s on 16 vCPUs (AMD EPYC).", "BoltzTraP2, band interpolation and Boltzmann transport, 2 runs (9 atoms, 5 bands): 3 s (56 irreducible k-points) and 3 s (126 irreducible k-points) on 4 vCPUs (AMD EPYC).", "Together these used 8.3 vCPU-minutes."]}}